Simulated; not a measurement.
{"formula": "SnO2", "space_group": "P4_2/mnm", "property": "a dopant's or impurity's charge states, levels and formation energy", "of": {"defect": "Si on Sn's site"}, "series": ["Guests on Sn's site in SnO2 (P4_2/mnm)", "Si on Sn's site in different crystals"], "results": {"r²SCAN": {"method": {"name": "r²SCAN supercell at one k-point, searched from several starting structures in PBEsol, corrected for its size, and set against HSE06's band edges, with the energies of the states that are stable or nearly so from a larger supercell of 144 atoms", "program": "VASP 6.6.1 for the supercells and the alignment of the band edges, and our DFT code for the host's permittivities, gap in HSE06 and competing phases, with our own scripts for the search, the relaxations and the size correction", "known_error": "As it's run here, against 16 measured levels of s and p elements on a site (12 in Si or Ge), this method was 0.09 eV off on average, or 7% of the gap (34% at worst), where guessing mid-gap is 31% off. That passed our mark. It gave no value for 2 more. The tests of the method as it's run here weren't blind: the calculation, and our rules for which values count, were refined after results on those cases had been seen, though nothing was fitted to them. Localised holes have come out as much as 0.8 eV too deep, which for Zn in Ga₂O₃ was 108% of the measured depth. Formation energies were checked only for 8 interstitial 3d metals in Si, and were 0.43 eV (16%) from measured ones on average, and mostly too low.", "formation_energies": "They are VASP's, all raised by 0.14 eV, which is our DFT code's difference from it on single points at a charge of 0, each with its own elements. That is because VASP's PAW files here are lighter."}, "values": {"host_band_gap_in_HSE06_eV": 2.85, "stable_charges": [1, 0], "transition_levels": [{"charges": "+1/0", "rests_on": "the carrier's orbital in the distorted cell without it, which avoids self-interaction", "above_valence_band_eV": 0.73, "below_conduction_band_eV": 2.13, "kind": "hole localised at the defect"}], "formation_energy_with_fermi_level_at_valence_band_top_eV": {"+2": 1.39, "+1": 1.12, "0": 1.85}, "formation_energy_with_fermi_level_in_mid_gap_eV": 1.85, "growth_for_these_energies": {"favours_the_defect": "most", "chemical_potentials_from_elements_at_0_K_eV": {"Si": -3.45, "Sn": 0.0}, "in_equilibrium_with": ["solid SiO₂ from the Materials Project"]}, "unpaired_electrons": {"+1": 1, "0": 0}, "capture_of_a_carrier": {"charge_before": 1, "captures": "electron", "zero_phonon_line_eV": 2.13, "relaxation_energy_eV": 1.0, "mean_phonon_energy_meV": 60, "huang_rhys_factor": 16.6, "classical_barrier_to_nonradiative_capture_eV": 0.32, "emission_peak_if_radiative_eV": 1.13, "emission_width_at_300_K_eV": 0.64}}, "bader_charges": {"method": "Bader's partition of r²SCAN's density in our DFT code, on VASP's structures and spins, in units of e. They are usually much smaller than formal charges.", "by_the_cell's_charge": {"0": {"guest": 3.29, "atom_that_it_replaces": 2.63, "nearest_neighbours": [{"element": "O", "count": 6, "mean_charge": -1.42, "in_the_perfect_crystal": -1.31}]}}}, "second_code": {"method": "Our DFT code repeated the stable states in r²SCAN as single points on VASP's structures and spins, with its own PAW files and its own energies of the elements. It then searched each for a lower electronic state, with the spin free and the atoms held. The structures, the band edges, any change in a larger supercell and any hydrogen-like estimate are taken from the first calculation, so those aren't checked. For a localised carrier only the closed shell at its structure was repeated, since its energy is taken from that.", "levels_above_valence_band": {"(+1/0)": {"VASP_eV": 0.73, "dft_eV": 0.72, "difference_as_percent_of_the_gap": -0.2}}, "formation_energy_from_the_elements_in_mid_gap": {"VASP_eV": -1.74, "dft_eV": -1.6, "difference_as_percent": 8.3}, "search_by_charge": {"0": "It found no state more than 0.05 eV lower."}}}, "HSE06": {"method": {"name": "HSE06 supercell at one k-point, with the atoms relaxed from where r²SCAN left them after a search in PBEsol, and corrected for its size, with r²SCAN's changes of energy in a larger supercell of 144 atoms", "program": "Our DFT code, after the semilocal runs in VASP 6.6.1, with our own scripts for the search, the relaxations and the size correction", "known_error": "As it's run here, against 18 measured levels of s and p elements on a site (13 in Si or Ge), this method was 0.08 eV off on average, or 9% of the gap (36% at worst), and mostly too high, where guessing mid-gap is 32% off. That passed our mark. The tests of the method as it's run here weren't blind: the calculation, and our rules for which values count, were refined after results on those cases had been seen, though nothing was fitted to them. It usually binds a localised hole less deeply than the study in r²SCAN does."}, "values": {"host_band_gap_eV": 2.86, "stable_charges": [2, 1, 0], "transition_levels": [{"charges": "+2/+1", "above_valence_band_eV": 0.23, "below_conduction_band_eV": 2.63}, {"charges": "+1/0", "above_valence_band_eV": 0.51, "below_conduction_band_eV": 2.36}], "capture_of_a_carrier": {"charge_before": 1, "captures": "electron", "zero_phonon_line_eV": 2.36, "relaxation_energy_eV": 1.28, "mean_phonon_energy_meV": 58, "huang_rhys_factor": 21.9, "classical_barrier_to_nonradiative_capture_eV": 0.23, "emission_peak_if_radiative_eV": 1.08, "emission_width_at_300_K_eV": 0.71}, "further_charges_may_be_stable": true}}, "DD-RSH-CAM": {"method": {"name": "DD-RSH-CAM supercell at one k-point, with the atoms relaxed from where r²SCAN left them after a search in PBEsol, and corrected for its size, with r²SCAN's changes of energy in a larger supercell of 144 atoms", "program": "Our DFT code, after the semilocal runs in VASP 6.6.1, with our own scripts for the search, the relaxations and the size correction", "known_error": "As it's run here, against 16 measured levels of s and p elements on a site (13 in Si or Ge), this method was 0.10 eV off on average, or 10% of the gap (42% at worst), and mostly too high, where guessing mid-gap is 31% off. That passed our mark. It gave no value for 2 more. The tests of the method as it's run here weren't blind: the calculation, and our rules for which values count, were refined after results on those cases had been seen, though nothing was fitted to them. Localised holes have come out over 1 eV too deep, which for Li in MgO is over 150% of the measured depth."}, "values": {"host_band_gap_eV": 4.14, "stable_charges": [2, 1, 0], "transition_levels": [{"charges": "+2/+1", "above_valence_band_eV": 1.13, "below_conduction_band_eV": 3.01}, {"charges": "+1/0", "above_valence_band_eV": 1.8, "below_conduction_band_eV": 2.34}], "capture_of_a_carrier": {"charge_before": 1, "captures": "electron", "zero_phonon_line_eV": 2.34, "relaxation_energy_eV": 1.42, "mean_phonon_energy_meV": 57, "huang_rhys_factor": 24.8, "classical_barrier_to_nonradiative_capture_eV": 0.15, "emission_peak_if_radiative_eV": 0.92, "emission_width_at_300_K_eV": 0.75}, "further_charges_may_be_stable": true}}}, "agreement": "The functionals r²SCAN, HSE06 and DD-RSH-CAM agree that this defect can turn positive (a donor level), but not on its charges: in r²SCAN it is stable at a charge of +1 and 0; in HSE06 and DD-RSH-CAM at +2, +1 and 0. A level counts here however deep it is, and needn't dope the crystal. Further charges may be stable in HSE06 and DD-RSH-CAM. Of the levels that can be compared, (+1/0) differs most: r²SCAN, HSE06 and DD-RSH-CAM put it 26%, 18% and 43% of the way up their gaps, and differ by 25% of the gap. These results aren't independent: the hybrids start from r²SCAN's structures and spins, or from each other's, and try no other charge, and r²SCAN takes HSE06's band edges.", "formation_energy_from_the_elements_in_mid_gap": {"about": "The guest comes from its element at 0 K, and any atom that it replaces returns to its own, so no compound limits their chemical potentials. The Fermi level is in the middle of HSE06's gap, and each method has its own lowest charge there. The elements have r²SCAN's structures and magnetic orders in each method, but for weak moments and moves worth under 0.05 eV, and any change that r²SCAN found in a larger supercell is added in each. Unless it's noted otherwise, the r²SCAN and rev-vdW-DF2 values are VASP's, shifted by our DFT code's difference from it on single points in r²SCAN. The HSE06 value comes from the same code and supercells as its levels, with no dispersion forces. The rev-vdW-DF2 value comes from single points in VASP on r²SCAN's structures and spins, at each charge within 0.5 eV of the lowest in r²SCAN. HSE06's and rev-vdW-DF2's formation energies haven't been checked against measurements.", "r²SCAN": {"program": "VASP, shifted towards our DFT code", "charge": 0, "energy_eV": -1.6}, "HSE06": {"program": "our DFT code", "charge": 0, "energy_eV": -1.64, "by_charge_with_fermi_level_at_valence_band_top_eV": {"+2": -2.37, "+1": -2.14, "0": -1.64}}, "rev-vdW-DF2": {"program": "VASP, shifted towards our DFT code", "charge": 0, "energy_eV": -2.07}, "agreement": {"on_the_sign": "they agree", "spread_eV": 0.47, "spread_as_percent_of_the_mean_size": 27}}, "explaining_quantities": {"about": "These are for the first supercell, and the charges that came out stable, except those whose energy is only an estimate. Each functional relaxes from the last one's structure, and stops once it's predicted to gain under 8 meV more (16 in r²SCAN, after its first step), so distances may be a few hundredths of an Å off its own minimum, or still the last one's. One k-point can split bonds that should be equal, by as much as 6% for a soft centre in a narrow gap, and so a splitting of that size doesn't show a real distortion. A guest's move off its site may be false too. Orbitals are Kohn–Sham ones at the supercell's one k-point, which misses the band edges, and count from that functional's own valence-band top with no correction for the cell's charge, so they aren't transition levels. The nearest atoms needn't all be bonded.", "host_band_edges_on_r²SCAN's_structure_with_the_mean_potentials_aligned": {"r²SCAN": {"valence_band_top_eV": 0.0, "conduction_band_bottom_eV": 1.8}, "HSE06": {"valence_band_top_eV": -0.92, "conduction_band_bottom_eV": 1.93}}, "host_static_permittivity_in_r²SCAN_principal_values": [9.6, 12.0, 12.0], "r²SCAN": {"moments_and_shares": "within VASP's atomic spheres", "nearest_atoms_of_the_replaced_atom_Å": {"O": [2.06, 2.06, 2.07, 2.07, 2.07, 2.07]}, "by_charge": {"+1": {"nearest_atoms_Å": {"O": [1.79, 1.82, 1.83, 1.83, 1.84, 1.94]}, "guest_off_its_site_Å": 0.14, "largest_move_of_a_host_atom_Å": 0.26, "percent_of_the_trapped_carrier_on_the_guest": 0}, "0": {"no_atom_moved_in_this_functional": true, "nearest_atoms_Å": {"O": [1.85, 1.85, 1.85, 1.85, 1.88, 1.88]}, "guest_off_its_site_Å": 0.0, "largest_move_of_a_host_atom_Å": 0.22, "the_cell's_moment_μB": 0, "highest_filled_orbital": {"eV": 0.04, "percent_on_the_guest": 0}, "lowest_empty_orbital": {"eV": 2.71, "percent_on_the_guest": 1}}}}, "HSE06": {"moments_and_shares": "Hirshfeld's and Voronoi's, in our DFT code", "nearest_atoms_of_the_replaced_atom_Å": {"O": [2.06, 2.06, 2.06, 2.06, 2.06, 2.06]}, "by_charge": {"+2": {"nearest_atoms_Å": {"O": [1.71, 1.72, 1.83, 1.86, 1.88, 1.93]}, "guest_off_its_site_Å": 0.3, "largest_move_of_a_host_atom_Å": 0.97, "the_cell's_moment_μB": 0, "highest_filled_orbital": {"eV": -0.16, "percent_on_the_guest": 0}, "lowest_empty_orbital": {"eV": 3.68, "percent_on_the_guest": 1}}, "+1": {"nearest_atoms_Å": {"O": [1.77, 1.83, 1.83, 1.83, 1.84, 1.98]}, "guest_off_its_site_Å": 0.18, "largest_move_of_a_host_atom_Å": 0.26, "the_cell's_moment_μB": 1, "moment_on_the_guest_μB": 0.01, "highest_filled_orbital": {"eV": -0.17, "percent_on_the_guest": 0}, "lowest_empty_orbital": {"eV": 1.82, "percent_on_the_guest": 0}}, "0": {"no_atom_moved_in_this_functional": true, "nearest_atoms_Å": {"O": [1.85, 1.85, 1.85, 1.85, 1.88, 1.89]}, "guest_off_its_site_Å": 0.0, "largest_move_of_a_host_atom_Å": 0.22, "the_cell's_moment_μB": 0, "highest_filled_orbital": {"eV": 0.04, "percent_on_the_guest": 0}, "lowest_empty_orbital": {"eV": 3.81, "percent_on_the_guest": 1}}}}, "DD-RSH-CAM": {"moments_and_shares": "Hirshfeld's and Voronoi's, in our DFT code", "nearest_atoms_of_the_replaced_atom_Å": {"O": [2.06, 2.06, 2.06, 2.06, 2.07, 2.07]}, "by_charge": {"+2": {"nearest_atoms_Å": {"O": [1.69, 1.71, 1.8, 1.87, 1.88, 1.92]}, "guest_off_its_site_Å": 0.31, "largest_move_of_a_host_atom_Å": 1.01, "the_cell's_moment_μB": 0, "highest_filled_orbital": {"eV": -0.12, "percent_on_the_guest": 0}, "lowest_empty_orbital": {"eV": 5.03, "percent_on_the_guest": 1}}, "+1": {"nearest_atoms_Å": {"O": [1.75, 1.83, 1.83, 1.83, 1.84, 2.03]}, "guest_off_its_site_Å": 0.2, "largest_move_of_a_host_atom_Å": 0.25, "the_cell's_moment_μB": 1, "moment_on_the_guest_μB": 0.01, "highest_filled_orbital": {"eV": -0.15, "percent_on_the_guest": 0}, "lowest_empty_orbital": {"eV": 4.25, "percent_on_the_guest": 1}}, "0": {"nearest_atoms_Å": {"O": [1.85, 1.85, 1.85, 1.85, 1.89, 1.89]}, "guest_off_its_site_Å": 0.0, "largest_move_of_a_host_atom_Å": 0.22, "the_cell's_moment_μB": 0, "highest_filled_orbital": {"eV": 0.08, "percent_on_the_guest": 0}, "lowest_empty_orbital": {"eV": 5.16, "percent_on_the_guest": 1}}}}}, "structure": {"host": {"relaxed_in": "r²SCAN", "relaxed_by": "our DFT code", "cell": {"a": 4.759, "c": 3.201}, "sites": [["Sn", "2a", 0, 0, 0], ["O", "4f", 0.3059, 0.3059, 0]], "starting_structure": "a measured one from the Crystallography Open Database"}, "defect_in_r²SCAN": {"supercell_vectors_Å": [[9.519, 0.0, 0.0], [0.0, 9.519, 0.0], [0.0, 0.0, 9.603]], "the_16_nearest_atoms_from_the_guest_by_charge_Å": {"+1": [["O", 1.26, 1.26, 0.0], ["O", 0.76, -0.94, 1.36], ["O", -0.94, 0.77, 1.37], ["O", -0.94, 0.76, -1.37], ["O", 0.77, -0.94, -1.38], ["O", -1.37, -1.38, 0.0], ["Sn", -0.11, -0.1, 3.13], ["Sn", -0.1, -0.1, -3.14], ["Sn", 2.25, 2.25, 1.59], ["Sn", 2.25, 2.25, -1.59], ["O", 3.25, -1.56, 0.0], ["O", -1.56, 3.25, 0.0], ["Sn", 2.26, -2.44, 1.57], ["Sn", -2.44, 2.26, 1.57], ["Sn", -2.44, 2.26, -1.58], ["Sn", 2.26, -2.43, -1.58]], "0": [["O", 0.85, -0.86, 1.4], ["O", -0.86, 0.85, 1.4], ["O", -0.86, 0.85, -1.4], ["O", 0.85, -0.86, -1.4], ["O", 1.33, 1.33, 0.0], ["O", -1.33, -1.33, 0.0], ["Sn", 0.0, 0.0, 3.14], ["Sn", 0.0, 0.0, -3.14], ["O", -1.47, 3.33, 0.0], ["Sn", 2.32, 2.32, 1.58], ["O", 3.33, -1.48, 0.0], ["O", -3.34, 1.47, 0.0], ["Sn", 2.32, 2.32, -1.58], ["O", 1.47, -3.34, 0.0], ["Sn", -2.33, -2.33, 1.58], ["Sn", -2.33, -2.33, -1.58]]}}}, "notes": {"on all the methods": ["Charges from +2 to −2 were calculated, in a supercell of 72 atoms whose images lie 9.5 Å apart. There, at one mean-value k-point, away from Γ, VASP relaxed 36 defect structures with PBEsol, and then, with r²SCAN, the best at each charge that the defect held. A relaxation stops, often at its first step in the second functional, once it is predicted to gain under 4 meV more in the first or 8 meV in the second (16 after its first step), and that gain is counted. One that runs out of steps may have up to 50 meV left. The size correction (after Kumagai and Oba) uses a static permittivity of 9.6 to 12.0 by axis. Of the structures in PBEsol, 16 began from random distortions, at charges of +2 and 0. Where PBEsol left other forms near the best there, the lowest few were relaxed in r²SCAN too. That stage found no clearly lower state that is counted.", "An electron that might trap itself beside it wasn't sought.", "Only the nearest neighbours are listed, so longer bonds may be left out.", "Every value leaves out spin–orbit coupling, which in r²SCAN hardly changes the host's gap.", "The host was relaxed with its symmetry kept. On a coarser k-mesh that both codes took, VASP's gap with the supercell's PAW files differs from our DFT code's in HSE06 by −0.016 eV (−0.5%), and in DD-RSH-CAM by −0.038 eV (−0.9%).", "DD-RSH-CAM's share of exact exchange comes from the electronic permittivity in r²SCAN, and wasn't made self-consistent. Fitted to the screening in the random-phase approximation on r²SCAN's bands, its inverse range is 1.46 Å⁻¹.", "The search can still miss a lower structure. In 91 settled defects of a random sample, twelve further random starting structures at each charge that they held lowered the least energy at some Fermi level by over 0.1 eV in 11, in r²SCAN's first supercell. The median of those falls was 0.4 eV (17% of the gap), and the largest 1.9 eV. Counting unstable charges too, 27 of 424 states fell by over 0.1 eV. This record's values include no such further random structures.", "To scale any error here, 0.1 eV is 3.5% of this crystal's gap in HSE06. The tests and other runs of ours that the methods' notes cite mostly used earlier builds of the programs."], "on r²SCAN": ["Aligned by the mean electrostatic potential, HSE06's valence-band top lies 0.92 eV below r²SCAN's, and its conduction-band bottom 0.13 eV above r²SCAN's, whose gap is 1.80 eV with the supercell's settings. Unless it is said below, a deep level stays put while those edges move, so its depth changes by that edge's shift.", "With r²SCAN, VASP also relaxed the states that are stable or nearly so in a larger supercell, of 144 atoms whose images lie 13.5 Å apart, and corrected them likewise. That changed their energies by +0.08 eV at +2, −0.06 eV at +1 with the hole trapped and −0.06 eV at 0. The results include those changes, while the structures and the relaxation that follows a capture are the first cell's. Any other charge takes the change of the nearest one that was repeated without a trapped carrier. Counting from the valence-band top, the first cell alone gave (+1/0) at 0.73 eV.", "At the level (+1/0) the hole is localised on a single O (one with 1 Si and 2 Sn neighbours). Its energy is taken from the orbital that it empties, in the distorted cell with that orbital filled, since r²SCAN would spread it out, and moves with the valence-band top from r²SCAN to HSE06.", "At a charge of 0, it has 6 O at 1.85 to 1.88 Å, where Sn had 6 O at 2.06 Å. At a charge of +1 the defect has the localised hole. 73% of its orbital is on one O. The O's bond to Si, of 1.88 Å, lengthens by 0.06 Å, and its 2 bonds to Sn, of 2.12 Å, lengthen by 0.15 Å.", "At a charge of +2 it or the atoms near it can rearrange, but the best such structure that was found misses being stable by 0.26 eV where it comes nearest: it has 6 O at 1.71 to 1.93 Å, where Sn had 6 O at 2.06 Å, and lies 0.3 Å off the site, and one O atom has moved 0.9 Å off its site, and two O have formed a bond of 1.54 Å.", "At a charge of +1 the defect can capture an electron from the conduction-band bottom, which frees 2.13 eV. The atoms then move, by 2.2 amu^½ Å in mass-weighted distance, and give 1.00 eV to phonons, so the emission peaks at 1.13 eV. Of that relaxation, 0.30 eV is the correction for the cell's size, mostly for the ions' polarisation beyond it. The motion and its forces are only those within the cell. By the forces that set off that motion, the phonons' mean energy is 60 meV, and so the Huang–Rhys factor is 17. That makes the band 0.58 eV wide at half its height in the cold, and 0.64 eV at 300 K. The two states' parabolas cross 0.32 eV up, which is the classical barrier to capture without light. Any error in HSE06's gap passes into these energies. Stiff modes rule the phonons' mean energy, so the Huang–Rhys factor is a lower bound. In our tests of an earlier version of this method in GaN, emission peaks were 0.15 to 0.9 eV too low, or 4 to 26% of its gap.", "By this method a hole also traps itself in the perfect crystal, by 0.19 eV, so no more than the rest of its depth binds it to the defect.", "O₂ is taken as no richer than at 1000 K and 1 bar, and all else is at 0 K.", "HSE06 often makes so wide a gap too narrow, by a few tenths of an eV or, in the widest, by over 2 eV, so levels may lie further from one edge or both than is given, and one just inside the true gap may be missed. The edges' error also passes into the formation energies of charged states, and of those with a shallow or localised carrier.", "The chemical potentials rest on energies at 0 K in r²SCAN, by our DFT code, of the elements, the host and any competing phases, each relaxed within its symmetry and searched for lower magnetic states in small cells. Those phases were picked from lists of known and predicted crystals by earlier calculations and learned potentials' estimates, so one may have been missed. Unmeasured cells that seem to be only the host with a little of the guest weren't counted.", "The formation energy depends only on the difference between the two chemical potentials, and other pairs may give the same."], "on HSE06": ["Our DFT code then relaxed the perfect cell and four of the defect's structures in HSE06, on the same lattice. The perfect cell's atoms hardly moved. The valence-band top and the gap of 2.86 eV are HSE06's by our DFT code for the crystal's own cell, whose atoms were relaxed likewise, but on a k-mesh and with its symmetry kept. That widened the gap by 0.01 eV.", "At each structure's end our DFT code searched for a lower electronic state, with the net spin free. The atoms were held in that search, so it can miss a state that is lower only once they have moved. For the states that count it found none more than 0.03 eV lower.", "With r²SCAN, VASP also relaxed the states that are stable or nearly so in a larger supercell, of 144 atoms whose images lie 13.5 Å apart, and corrected them likewise. That changed their energies by +0.08 eV at +2, −0.06 eV at +1 and −0.06 eV at 0. HSE06 wasn't run in that cell, and its energies at those charges are given the same changes. Any other charge takes the change of the nearest one that was repeated without a trapped carrier. Where its own hole is spread and not trapped, that state takes the change of the one without it.", "As the Fermi level rises through the gap, the defect's charge goes from +2 to +1, then 0. (+2/+1) lies 0.23 eV above the valence-band top and 2.63 eV below the conduction-band bottom. (+1/0) lies 0.51 eV above the valence-band top and 2.36 eV below the conduction-band bottom. No negative state was found to be stable in the gap.", "Counting from the valence-band top, the study from r²SCAN's energies, in HSE06's gap of 2.85 eV on r²SCAN's structure, has (+1/0) at 0.73 eV. That study's energy at a charge of +1 isn't plain r²SCAN's, whose self-interaction tends to spread a carrier. The trapped hole's energy is taken from its orbital, as calculated in the same structure without that carrier.", "At a charge of 0, it has 6 O at 1.85 to 1.89 Å, where Sn had 6 O at 2.06 Å. At a charge of +1, with one unpaired electron and 80% of the atoms' spin on one O, it has 6 O at 1.77 to 1.98 Å, where Sn had 6 O at 2.06 Å. At a charge of +2, it has 6 O at 1.71 to 1.93 Å, where Sn had 6 O at 2.06 Å, and lies 0.3 Å off the site, and one O atom has moved 1.0 Å off its site, and two O have formed a bond of 1.49 Å.", "The defect's own relaxation in HSE06 gained 0.06 eV at +2, 0.03 eV at +1 and 0.00 eV at 0. With self-interaction taken out, the study in r²SCAN traps a hole 0.73 eV from the valence-band top, at a charge of +1. Methods can differ by half an eV or more on such a carrier, even on one structure.", "At a charge of +1 the defect can capture an electron from the conduction-band bottom, which frees 2.36 eV. The atoms then move, by 2.6 amu^½ Å in mass-weighted distance, and give 1.28 eV to phonons, so the emission peaks at 1.08 eV. Of that relaxation, 0.31 eV is the correction for the cell's size, mostly for the ions' polarisation beyond it. The motion and its forces are only those within the cell. By the forces that set off that motion, the phonons' mean energy is 58 meV, and so the Huang–Rhys factor is 22. That makes the band 0.64 eV wide at half its height in the cold, and 0.71 eV at 300 K. The two states' parabolas cross 0.23 eV up, which is the classical barrier to capture without light. Any error in HSE06's gap passes into these energies. Stiff modes rule the phonons' mean energy, so the Huang–Rhys factor is a lower bound. This hybrid's light, as it's calculated here, wasn't checked against measurement.", "That near the valence-band top, and at so high a charge, (+2/+1) may not lie in the gap at all, given the error of the correction for the cell's size.", "In the study in r²SCAN, the last hole at a charge of +2 is bound hardly more deeply, if at all, than one that traps itself in the perfect crystal, which gains 0.19 eV with its self-interaction avoided. So it may belong or pass to the host, and that charge may not be stable. HSE06 often makes so wide a gap too narrow, by a few tenths of an eV or, in the widest, by over 2 eV, so levels may lie further from one edge or both than is given, and one just inside the true gap may be missed.", "The search didn't go past a charge of +2, at which two O are bonded to each other. Such a state can often take a further hole, so a higher charge may be stable.", "The search can miss holes that are trapped on separate anions, and the hybrid was given a further start for them only where its notes say so, on one choice of atoms. So a state with several holes may lie lower than any here, by some tenths of an eV or more, which would move or add levels on the valence band's side.", "At a charge of +2, some of the holes are in a bond between the host's own O atoms. In HSE06 the lowest such bond that we found in the perfect crystal, calculated likewise, has its own level (+2/0) 0.28 eV below the valence-band top. To move two of the defect's holes into one far away would cost 1.31 eV at +2.", "This Si has no valence electron left to give once the defect's charge is 0, so at +2 the further holes are on the host's atoms."], "on DD-RSH-CAM": ["Our DFT code then relaxed the perfect cell and four of the defect's structures in DD-RSH-CAM, on the same lattice. The perfect cell's atoms moved by up to 0.01 Å, which gained 0.02 eV, and the defect's structures were given the same moves beforehand. The valence-band top and the gap of 4.14 eV are DD-RSH-CAM's by our DFT code for the crystal's own cell, whose atoms were relaxed likewise, but on a k-mesh and with its symmetry kept. That widened the gap by 0.02 eV. DD-RSH-CAM's share of exact exchange falls from 100% at short range to 24% at long range, which is the inverse of the crystal's electronic permittivity, and is half way between at 0.3 Å.", "At each structure's end our DFT code searched for a lower electronic state, with the net spin free. The atoms were held in that search, so it can miss a state that is lower only once they have moved. For the states that count it found none more than 0.03 eV lower.", "With r²SCAN, VASP also relaxed the states that are stable or nearly so in a larger supercell, of 144 atoms whose images lie 13.5 Å apart, and corrected them likewise. That changed their energies by +0.08 eV at +2, −0.06 eV at +1 and −0.06 eV at 0. DD-RSH-CAM wasn't run in that cell, and its energies at those charges are given the same changes. Any other charge takes the change of the nearest one that was repeated without a trapped carrier. Where its own hole is spread and not trapped, that state takes the change of the one without it.", "As the Fermi level rises through the gap, the defect's charge goes from +2 to +1, then 0. (+2/+1) lies 1.13 eV above the valence-band top and 3.01 eV below the conduction-band bottom. (+1/0) lies 1.80 eV above the valence-band top and 2.34 eV below the conduction-band bottom. No negative state was found to be stable in the gap.", "Counting from the valence-band top, the study from r²SCAN's energies, in HSE06's gap of 2.9 eV, has (+1/0) at 0.73 eV. That puts (+1/0) 2.13 eV below HSE06's conduction-band bottom. That study's energy at a charge of +1 isn't plain r²SCAN's, whose self-interaction tends to spread a carrier. The trapped hole's energy is taken from its orbital, as calculated in the same structure without that carrier.", "At a charge of 0, it has 6 O at 1.85 to 1.89 Å, where Sn had 6 O at 2.06 Å. At a charge of +1, with one unpaired electron and 89% of the atoms' spin on one O, it has 6 O at 1.75 to 2.03 Å, where Sn had 6 O at 2.06 Å. At a charge of +2, it has 6 O at 1.69 to 1.92 Å, where Sn had 6 O at 2.06 Å, and lies 0.3 Å off the site, and one O atom has moved 1.0 Å off its site, and two O have formed a bond of 1.46 Å.", "The defect's own relaxation in DD-RSH-CAM gained 0.14 eV at +2, 0.11 eV at +1 and 0.01 eV at 0. With self-interaction taken out, the study in r²SCAN traps a hole 0.73 eV from the valence-band top, at a charge of +1. Methods can differ by half an eV or more on such a carrier, even on one structure.", "At a charge of +1 the defect can capture an electron from the conduction-band bottom, which frees 2.34 eV. The atoms then move, by 2.9 amu^½ Å in mass-weighted distance, and give 1.42 eV to phonons, so the emission peaks at 0.92 eV. Of that relaxation, 0.32 eV is the correction for the cell's size, mostly for the ions' polarisation beyond it. The motion and its forces are only those within the cell. By the forces that set off that motion, the phonons' mean energy is 57 meV, and so the Huang–Rhys factor is 25. That makes the band 0.67 eV wide at half its height in the cold, and 0.75 eV at 300 K. The two states' parabolas cross 0.15 eV up, which is the classical barrier to capture without light. Any error in DD-RSH-CAM's gap passes into these energies. Stiff modes rule the phonons' mean energy, so the Huang–Rhys factor is a lower bound. This hybrid's light, as it's calculated here, wasn't checked against measurement.", "In the study in r²SCAN, the last hole at a charge of +2 is bound hardly more deeply, if at all, than one that traps itself in the perfect crystal, which gains 0.19 eV with its self-interaction avoided. So it may belong or pass to the host, and that charge may not be stable. In our tests on oxides of Zn, Cd or main-group metals, DD-RSH-CAM's gap was usually wider than the measured one, in nine of them by 0.7 eV on average. So this gap may be too wide, and levels may lie nearer one edge or both than is given.", "The search didn't go past a charge of +2, at which two O are bonded to each other. Such a state can often take a further hole, so a higher charge may be stable.", "The search can miss holes that are trapped on separate anions, and the hybrid was given a further start for them only where its notes say so, on one choice of atoms. So a state with several holes may lie lower than any here, by some tenths of an eV or more, which would move or add levels on the valence band's side.", "At a charge of +2, some of the holes are in a bond between the host's own O atoms. In DD-RSH-CAM the lowest such bond that we found in the perfect crystal, calculated likewise, has its own level (+2/0) 0.72 eV above the valence-band top. To move two of the defect's holes into one far away would cost 1.48 eV at +2.", "This Si has no valence electron left to give once the defect's charge is 0, so at +2 the further holes are on the host's atoms."]}, "run_times": ["HSE06 single point, with a search for lower states, in our DFT code (72 atoms): 282 s on 8 vCPUs (AMD EPYC).", "HSE06 relaxation, with a search for lower states, in our DFT code (72 atoms): 135 s on 8 vCPUs (AMD EPYC).", "HSE06 band edges of the host in our DFT code (6 atoms): 7 s on 16 vCPUs (AMD EPYC).", "HSE06 relaxation of the host's own cell in our DFT code (6 atoms): 16 s on 8 vCPUs (AMD EPYC).", "HSE06 band edges of the host in our DFT code (6 atoms): 15 s on 8 vCPUs (AMD EPYC).", "HSE06 relaxation, with a search for lower states, in our DFT code, 4 runs (72 atoms): 12 to 32 s each on one H200.", "DD-RSH-CAM single point, with a search for lower states, in our DFT code (72 atoms): 334 s on 8 vCPUs (AMD EPYC).", "DD-RSH-CAM relaxation, with a search for lower states, in our DFT code (72 atoms): 217 s on 8 vCPUs (AMD EPYC).", "DD-RSH-CAM band edges of the host in our DFT code (6 atoms): 11 s on 16 vCPUs (AMD EPYC).", "DD-RSH-CAM relaxation of the host's own cell in our DFT code (6 atoms): 16 s on 8 vCPUs (AMD EPYC).", "DD-RSH-CAM band edges of the host in our DFT code (6 atoms): 15 s on 8 vCPUs (AMD EPYC).", "DD-RSH-CAM relaxation, with a search for lower states, in our DFT code, 4 runs (72 atoms): 19 to 45 s each on one H200.", "HSE06 single point, with a search for lower states, in our DFT code (72 atoms): 16 s on one H200.", "DD-RSH-CAM single point, with a search for lower states, in our DFT code (72 atoms): 12 s on one H200.", "HSE06 single point of a reference in our DFT code, 2 runs (2 atoms): 11 to 22 s each on 8 vCPUs (AMD EPYC).", "r²SCAN single point, with a search for lower states, in our DFT code, 3 runs (72 atoms): 32 to 40 s each on 8 vCPUs (AMD EPYC).", "r²SCAN single point of a reference in our DFT code, 2 runs (2 atoms): 3 s each on 8 vCPUs (AMD EPYC)."]}